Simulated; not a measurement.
{"formula": "TmBe13", "space_group": "Fm-3c", "property": "surface energy and work function", "of": {"face": "(1 1 0)", "termination": "half a plane of TmBe, with Be at 0.45 Å beneath it as cut"}, "method": {"name": "r²SCAN on a slab", "program": "our DFT code", "known_error": "In our r²SCAN tests, work functions were 0.2 eV too low on average and up to 0.7 (37 faces of 16 crystals), and five elements' mean surface energies within 21% of measurement; compounds' are untested."}, "notes": ["The surface stress is rough: in our test on one face of a metal, it went from 0.8 to 1.9 N/m with the mesh and the thickness.", "The cut leaves half of one plane on each side, and a face that ends in a whole plane can have very different values.", "The cut breaks 55.1 Be–Be (2.13 to 2.32 Å) and 33.1 Tm–Be (2.98 Å) bonds per nm², for the two new faces together.", "The slab is bare and stoichiometric. A learned potential (PET-OMat) chose its cut and starting positions, from which r²SCAN relaxed it. A reconstruction may have been missed, and no other thickness was tried.", "The remaining notes are on the crystal's structure and ground state.", "Tm is calculated as trivalent, with its 4f electrons held in the core, so their moment and levels are left out. Its PAW file is pslibrary's, regenerated with an added f projector that was set by agreement with VASP."], "values": {"surface_energy_J_per_m2": 2.59, "work_function_eV": 3.99, "tensile_surface_stress_averaged_over_directions_N_per_m": 1.3, "outer_atoms_move_out_from_slab_middle_A": {"Tm": -0.16, "Be": 0.04}}, "structure": {"cell": {"a": 10.132}, "sites": [["Tm", "8a", 0.25, 0.25, 0.25], ["Be", "8b", 0, 0, 0], ["Be", "96i", 0, 0.1144, 0.1768]], "relaxed_in": "r²SCAN", "starting_structure": "a calculated one from the Materials Project", "slab": {"atoms": 84, "thickness_A": 10.7, "surface_cell": {"a": 7.16, "b": 10.13, "gamma": 90.0}}}, "ground_state": {"method": "r²SCAN", "program": "our DFT code", "energy_above_hull_meV_per_atom": 0, "magnetic_order_without_4f_moments": "none"}, "notes_on_the_results": {"notes": ["Another cut of this face gives 2.58 J/m²."]}, "run_times": {"this_property": ["The learned potential PET-OMat, first guess at the structure, which DFT may not use (28 atoms): 18 s on 4 vCPUs (AMD EPYC).", "The learned potential PET-OMat, screening and relaxations of candidate slabs, 4 runs: from 75 s (at most 112 atoms, 1 face) to 5.0 min (at most 200 atoms, 5 faces) on 16 vCPUs (AMD EPYC), summing to 13 min.", "Our DFT code, r²SCAN relaxation in a fixed cell, 6 runs (cell with vacuum): from 24 s (84 atoms, 36 k-points, 4 steps) to 2.1 min (84 atoms, 24 k-points, 4 steps) on 16 vCPUs, summing to 6.9 min.", "Our DFT code, r²SCAN single point, 10 runs: from 28 s (28 atoms, 768 k-points) to 3.8 min (84 atoms, 48 k-points, cell with vacuum) on 16 vCPUs, summing to 15 min.", "Together these used 9.5 vCPU-hours.", "These runs were for 6 cuts of its faces together."]}}